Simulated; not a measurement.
{"material": "RhSi on InP(001)", "family": "semiconductors under one contact", "design": {"semiconductor": "InP", "face": "(001)", "contact": "RhSi"}, "name": "RhSi on InP(001)", "semiconductor": "InP", "semiconductor_face": "(001)", "contact": "RhSi", "contact_structure": "FeSi type", "contact_space_group": "P2_13", "spin": "none, so any magnetic order is left out", "terminating_element": null, "segregated_element": null, "method": "Periodic cells of alternating semiconductor and contact, each with two interfaces and its own orientation of the contact, which takes the strain. The learned potential PET-MAD chose each cell's endings and arrangement. Our DFT code then relaxed all but the semiconductor's middle in r²SCAN (PAW, 480 eV). A barrier joins r²SCAN's Fermi level to the bulk's HSE06 band edges through the electrostatic potential in that middle, with spin–orbit coupling in the valence edge. It and the interface energy are means of the cell's two interfaces. The interface energy is against the bulk semiconductor and the strained contact, whose strain energy is the learned potential's, at the chemical potentials given, which are in the middle of any range that is left free, and against the pure element for any added atoms. That with no reservoir has each cell at the potentials that favour it least, of those that the two crystals allow. A relaxation has settled once its forces are under 0.12 eV/Å and the next step promises under 0.03 eV, or once they are under 0.35 eV/Å and two steps have gained under 0.03 eV.", "check_against_measurements": {"summary": "The calculated electron barriers were compared with 84 published values, for cleanly laid metals and a few silicides on 16 semiconductors, and their difference between two semiconductors under one contact was 0.42 eV off (root mean square), or 0.38 eV without two partly finished cases. Diamond, SiC, GaN and ZnO were then set aside, as their barriers had been 0.6 to 1.2 eV off in separate checks of changing the contact, and on the other eleven it was 0.30 eV off, against 0.58 eV for predicting none, with barriers that were 0.16 eV too low on average, and nearly 0.4 eV on ZnS, ZnTe and CdTe. The difference between two contacts on one III–V crystal was worse than predicting none, and so was that between two nitrides or other such compounds on Si or Ge. On Ge, counting a later comparison, six of the seven contacts that were calculated under 0.35 eV measure 0.49 to 0.60. The ordered alloys, InAs, GaSb, AlSb, AlP, BP, BAs, BeTe, CdSe, the polar faces of CdS, compound contacts on any of these but Si and Ge, hole barriers, interface energies and the effect of changing the face are unchecked.", "properties": {"electron barrier": {"bar": "missed, with an error in a change of 0.42 eV, against a bar of 0.40 and 1.50 for predicting no change, once two partly finished cases are counted", "least_change_taken_as_resolved": "0.45 eV"}}, "failed": {"a barrier's change between two contacts on one III–V crystal": "an error in a change of 0.22 eV, against a bar of 0.40 and 0.17 for predicting no change", "a barrier's change between two nitrides or other such compounds on Si or Ge": "an error in a change of 0.36 eV, against a bar of 0.40 and 0.26 for predicting no change"}}, "notes": ["every interface is clean and at 0 K; the search lets the outer 3 to 4 Å of each crystal mix, which for a reactive metal can take up most or all of the contact, as that may be only 11 Å thick", "the search is short and can miss the lowest arrangement, and the barriers have no image lowering or band bending", "the k-mesh is shifted to leave out the zone's centre, so states at a band's very edge aren't sampled; a negative barrier means that the Fermi level lies in the band, and its size is rough", "VASP supplied the band edges' small steps from the k-mesh to the true extrema, and the spin–orbit shift"], "electron_barrier_eV": 0.36, "hole_barrier_eV": 0.98, "hse06_band_gap_eV": 1.34, "interface_energy_J_per_m2": 1.23, "interface_energy_with_no_reservoir_J_per_m2": 1.36, "values_are": "means over the cells", "cells_without_a_result": 0, "barrier_standard_error_eV": 0.13, "barrier_standard_error_is": "from the difference between a cell's two interfaces", "chemical_potentials_against_the_elements_eV": {"In": -0.38, "P": -0.38, "Rh": -0.81, "Si": -0.81}, "cells": [{"contact_face": "(100)", "contact_strains_percent": [-0.3, -0.3], "area_angstrom2": 87.1, "formula": "In45P44Rh57Si56", "electron_barrier_eV": 0.34, "hole_barrier_eV": 1.0, "interface_energy_J_per_m2": 1.23, "rough_electron_barriers_at_the_semiconductors_upper_and_lower_faces_from_the_field_in_its_middle_eV": [0.52, 0.15], "k_mesh": [4, 4, 1], "largest_force_eV_per_angstrom": 0.063, "relaxation_settled": true, "thickest_mixed_layer_angstrom": 0.5, "contact_atoms": 113, "contact_atoms_over_3.6_angstrom_from_the_semiconductors": 85, "structure_from_the_learned_potential": {"lattice_angstrom": [[4.174, 8.349, 0.0], [-8.349, 4.174, 0.0], [1.971, -3.58, 43.594]], "species": ["Si", "Si", "Si", "Si", "Si", "Rh", "Si", "Si", "Rh", "Si", "Rh", "Rh", "Rh", "Rh", "Rh", "Si", "Rh", "Si", "Si", "Si", "Si", "Rh", "Si", "Si", "Rh", "Si", "Rh", "Rh", "P", "Rh", "In", "In", "In", "In", "In", "P", "P", "P", "P", "P", "In", "In", "In", "In", "In", "P", "P", "P", "P", "P", "In", "In", "In", "In", "In", "P", "P", "P", "P", "P", "In", "In", "In", "In", "In", "P", "P", "P", "P", "P", "In", "In", "In", "In", "In", "P", "P", "P", "P", "P", "In", "In", "In", "In", "In", "P", "P", "P", "P", "P", "In", "In", "In", "In", "In", "P", "P", "P", "P", "P", "In", "In", "In", "In", "In", "P", "P", "P", "P", "P", "In", "In", "In", "In", "In", "P", "P", "P", "Rh", "Rh", "Si", "Rh", "Rh", "Si", "Si", "Si", "Si", "Si", "Si", "Rh", "Rh", "Si", "Rh", "Rh", "Rh", "Rh", "Si", "Si", "Si", "Rh", "Si", "Rh", "Rh", "Rh", "Rh", "Rh", "Si", "Si", "Si", "Si", "Rh", "Rh", "Rh", "Rh", "Si", "Si", "Si", "Si", "Si", "Si", "Si", "Si", "Rh", "Rh", "Rh", "Rh", "Rh", "Rh", "Rh", "Rh", "Si", "Si", "Si", "Si", "Si", "Si", "Si", "Si", "Rh", "Rh", "Rh", "Rh", "Rh", "Rh", "Rh", "Rh", "Si", "Si", "Si", "Si", "Si", "Si", "Si", "Si", "Rh", "Rh", "Rh", "Rh", "Rh", "Rh", "Rh", "Rh"], "cartesian_positions_angstrom": [[-2.433, 2.005, -18.865], [-0.324, 6.158, -18.859], [-6.614, 4.111, -18.825], [-4.518, 8.261, -18.798], [3.177, 7.989, -17.995], [-1.451, 4.083, -18.002], [-1.023, 10.065, -17.97], [1.097, 3.841, -17.982], [0.683, 8.233, -17.992], [-3.107, 5.872, -17.947], [-5.654, 6.212, -17.926], [-3.524, 10.309, -17.916], [-1.642, 1.608, -16.596], [-5.756, 3.709, -16.566], [0.456, 5.705, -16.57], [-1.245, 7.412, -16.524], [-3.687, 7.728, -16.492], [-3.37, 3.342, -16.423], [-7.522, 5.608, -16.273], [-5.421, 9.71, -16.255], [-0.577, 3.608, -15.783], [-4.318, 11.88, -15.691], [-4.818, 5.762, -15.677], [1.541, 7.914, -15.693], [-0.238, 9.6, -15.674], [-2.694, 10.225, -15.607], [-2.355, 5.287, -15.532], [-6.422, 7.619, -15.458], [-2.166, 8.341, -14.54], [2.065, 6.281, -14.118], [-3.52, 4.289, -13.368], [-4.708, 8.163, -13.378], [0.261, 4.158, -13.326], [0.308, 8.372, -13.236], [3.943, 8.307, -13.202], [-4.075, 2.197, -11.912], [-4.279, 10.313, -11.857], [0.074, 6.246, -11.841], [-0.04, 2.074, -11.808], [-4.215, 6.211, -11.791], [-2.075, 10.436, -10.468], [-2.103, 6.309, -10.364], [-6.293, 6.199, -10.308], [-2.09, 2.124, -10.279], [2.099, 6.234, -10.247], [-2.056, 8.39, -8.908], [-6.277, 4.108, -8.879], [-2.076, 4.228, -8.857], [2.084, 8.363, -8.844], [-6.276, 8.293, -8.836], [-0.004, 8.363, -7.373], [-4.183, 4.177, -7.392], [-4.157, 8.342, -7.403], [0.0, -0.018, -7.37], [-0.004, 4.175, -7.353], [-4.174, 2.098, -5.908], [-4.171, 6.262, -5.918], [-4.173, 10.416, -5.912], [-0.0, 2.074, -5.906], [-0.0, 6.272, -5.906], [2.087, 6.262, -4.428], [-2.087, 2.087, -4.428], [-2.087, 6.262, -4.428], [-2.087, 10.436, -4.428], [-6.262, 6.262, -4.428], [2.087, 8.349, -2.952], [-2.087, 4.174, -2.952], [-2.087, 8.349, -2.952], [-6.262, 4.174, -2.952], [2.087, 4.174, -2.952], [-4.174, 8.349, -1.476], [0.0, 0.0, -1.476], [0.0, 4.174, -1.476], [0.0, 8.349, -1.476], [-4.174, 4.174, -1.476], [-4.174, 10.436, 0.0], [0.0, 2.087, 0.0], [0.0, 6.262, 0.0], [-4.174, 2.087, 0.0], [-4.174, 6.262, 0.0], [-2.087, 6.262, 1.476], [-2.087, 10.436, 1.476], [-6.262, 6.262, 1.476], [2.087, 6.262, 1.476], [-2.087, 2.087, 1.476], [-2.087, 8.349, 2.952], [-6.262, 4.174, 2.952], [2.087, 4.174, 2.952], [2.087, 8.349, 2.952], [-2.087, 4.174, 2.952], [0.0, 4.174, 4.428], [0.0, 8.349, 4.428], [-4.174, 4.174, 4.428], [-4.174, 8.349, 4.428], [0.0, 0.0, 4.428], [-0.025, 6.274, 5.889], [-4.122, 2.076, 5.897], [-4.227, 6.276, 5.946], [-4.189, 10.419, 5.899], [0.041, 2.09, 5.909], [-6.298, 6.361, 7.501], [2.051, 6.253, 7.368], [-2.032, 2.004, 7.378], [-2.11, 6.33, 7.366], [-2.057, 10.385, 7.312], [-2.029, 4.167, 8.736], [-6.368, 4.101, 8.77], [2.153, 8.284, 8.9], [-2.058, 8.387, 8.918], [2.021, 4.313, 9.005], [-4.193, 4.275, 10.0], [0.054, 8.143, 10.375], [-0.166, 4.235, 10.472], [-4.114, 12.064, 10.444], [-4.129, 8.86, 10.477], [-4.436, 6.437, 11.296], [0.34, 1.902, 11.594], [-3.935, 2.449, 11.93], [-3.92, 10.511, 12.762], [0.429, 8.49, 12.94], [-1.626, 10.21, 12.945], [-6.112, 6.348, 12.955], [-1.562, 4.321, 13.01], [-3.174, 6.07, 13.05], [2.791, 8.139, 13.075], [0.826, 4.1, 13.177], [-0.666, 6.447, 13.651], [-6.992, 4.204, 13.705], [-4.936, 8.47, 13.718], [-0.324, 1.861, 13.887], [-4.358, 4.059, 13.911], [-2.702, 2.247, 13.914], [-2.331, 8.196, 13.946], [1.806, 6.123, 13.984], [-4.294, 6.581, 15.214], [-2.237, 10.75, 15.242], [-0.456, 8.857, 15.329], [-4.646, 10.942, 15.36], [-2.517, 4.68, 15.356], [1.984, 8.636, 15.368], [-6.738, 6.755, 15.37], [-0.07, 4.437, 15.404], [-1.593, 6.729, 16.29], [-3.669, 2.567, 16.271], [-5.706, 8.838, 16.296], [-7.816, 4.669, 16.268], [-5.289, 4.42, 16.153], [-3.219, 8.575, 16.201], [0.948, 6.493, 16.251], [-1.101, 2.318, 16.274], [-1.772, 4.234, 17.689], [0.309, 8.42, 17.677], [-5.902, 6.318, 17.65], [-3.822, 10.518, 17.671], [-3.482, 6.107, 17.702], [-1.396, 10.29, 17.7], [0.712, 4.021, 17.724], [2.786, 8.195, 17.715], [-0.746, 6.382, 18.573], [-2.833, 2.202, 18.571], [-4.898, 8.469, 18.567], [-6.985, 4.29, 18.562], [-4.484, 4.035, 18.608], [-2.396, 8.221, 18.615], [-0.28, 1.951, 18.624], [1.795, 6.132, 18.62], [-0.088, 4.46, 20.018], [1.998, 8.636, 20.013], [-4.266, 6.542, 20.016], [-2.172, 10.714, 20.031], [-2.549, 4.68, 20.058], [-0.464, 8.857, 20.055], [-6.714, 6.766, 20.054], [-4.629, 10.942, 20.053], [-1.114, 2.324, 20.929], [0.97, 6.498, 20.923], [-5.286, 4.406, 20.92], [-3.201, 8.581, 20.924], [-1.553, 6.754, 20.954], [-3.624, 2.584, 20.95], [-5.726, 8.84, 20.958], [-7.81, 4.662, 20.957], [-1.753, 4.262, 22.372], [0.325, 8.425, 22.352], [-5.932, 6.337, 22.354], [-3.854, 10.504, 22.358], [-3.47, 6.111, 22.405], [-1.384, 10.288, 22.404], [0.696, 4.032, 22.411], [2.782, 8.205, 22.405], [-0.732, 6.38, 23.282], [-2.824, 2.22, 23.27], [-4.902, 8.464, 23.265], [-6.993, 4.296, 23.256], [-4.465, 4.037, 23.282], [-2.37, 8.208, 23.306], [-0.303, 1.965, 23.291], [1.77, 6.131, 23.302], [-0.09, 4.439, 24.734], [1.983, 8.659, 24.686], [-4.243, 6.533, 24.688], [-2.17, 10.736, 24.683]]}, "structure_relaxed_in_r2scan": {"lattice_angstrom": [[4.174, 8.349, 0.0], [-8.349, 4.174, 0.0], [1.993, -3.56, 43.603]], "species": ["Si", "Si", "Si", "Si", "Si", "Rh", "Si", "Si", "Rh", "Si", "Rh", "Rh", "Rh", "Rh", "Rh", "Si", "Rh", "Si", "Si", "Si", "Si", "Rh", "Si", "Si", "Rh", "Si", "Rh", "Rh", "P", "Rh", "In", "In", "In", "In", "In", "P", "P", "P", "P", "P", "In", "In", "In", "In", "In", "P", "P", "P", "P", "P", "In", "In", "In", "In", "In", "P", "P", "P", "P", "P", "In", "In", "In", "In", "In", "P", "P", "P", "P", "P", "In", "In", "In", "In", "In", "P", "P", "P", "P", "P", "In", "In", "In", "In", "In", "P", "P", "P", "P", "P", "In", "In", "In", "In", "In", "P", "P", "P", "P", "P", "In", "In", "In", "In", "In", "P", "P", "P", "P", "P", "In", "In", "In", "In", "In", "P", "P", "P", "Rh", "Rh", "Si", "Rh", "Rh", "Si", "Si", "Si", "Si", "Si", "Si", "Rh", "Rh", "Si", "Rh", "Rh", "Rh", "Rh", "Si", "Si", "Si", "Rh", "Si", "Rh", "Rh", "Rh", "Rh", "Rh", "Si", "Si", "Si", "Si", "Rh", "Rh", "Rh", "Rh", "Si", "Si", "Si", "Si", "Si", "Si", "Si", "Si", "Rh", "Rh", "Rh", "Rh", "Rh", "Rh", "Rh", "Rh", "Si", "Si", "Si", "Si", "Si", "Si", "Si", "Si", "Rh", "Rh", "Rh", "Rh", "Rh", "Rh", "Rh", "Rh", "Si", "Si", "Si", "Si", "Si", "Si", "Si", "Si", "Rh", "Rh", "Rh", "Rh", "Rh", "Rh", "Rh", "Rh"], "cartesian_positions_angstrom": [[-2.46, 1.988, -18.878], [-0.349, 6.141, -18.866], [-6.64, 4.092, -18.84], [-4.533, 8.229, -18.801], [3.155, 7.976, -18.015], [-1.464, 4.061, -18.009], [-1.052, 10.044, -17.98], [1.076, 3.819, -17.996], [0.664, 8.213, -18.009], [-3.13, 5.847, -17.972], [-5.668, 6.185, -17.946], [-3.564, 10.286, -17.908], [-1.665, 1.568, -16.613], [-5.8, 3.698, -16.567], [0.429, 5.704, -16.566], [-1.269, 7.403, -16.551], [-3.679, 7.661, -16.481], [-3.414, 3.334, -16.438], [-7.558, 5.561, -16.306], [-5.47, 9.682, -16.288], [-0.576, 3.568, -15.826], [-4.385, 11.821, -15.686], [-4.855, 5.727, -15.673], [1.499, 7.894, -15.706], [-0.238, 9.592, -15.696], [-2.711, 10.219, -15.619], [-2.334, 5.219, -15.508], [-6.463, 7.605, -15.469], [-2.157, 8.359, -14.544], [2.006, 6.329, -14.057], [-3.446, 4.283, -13.323], [-4.738, 8.197, -13.405], [0.21, 4.201, -13.356], [0.316, 8.453, -13.233], [3.958, 8.31, -13.215], [-4.07, 2.233, -11.86], [-4.236, 10.309, -11.846], [0.127, 6.294, -11.854], [-0.03, 2.102, -11.828], [-4.2, 6.249, -11.82], [-2.066, 10.449, -10.441], [-2.08, 6.336, -10.406], [-6.279, 6.212, -10.336], [-2.062, 2.134, -10.277], [2.135, 6.254, -10.252], [-2.039, 8.39, -8.904], [-6.269, 4.135, -8.876], [-2.053, 4.254, -8.876], [2.101, 8.373, -8.835], [-6.266, 8.306, -8.845], [0.012, 8.364, -7.371], [-4.161, 4.188, -7.41], [-4.149, 8.342, -7.412], [0.013, -0.006, -7.366], [0.009, 4.184, -7.362], [-4.171, 2.109, -5.914], [-4.17, 6.265, -5.918], [-4.171, 10.42, -5.914], [0.0, 2.087, -5.903], [0.002, 6.274, -5.902], [2.087, 6.262, -4.428], [-2.087, 2.087, -4.428], [-2.087, 6.262, -4.428], [-2.087, 10.436, -4.428], [-6.262, 6.262, -4.428], [2.087, 8.349, -2.952], [-2.087, 4.174, -2.952], [-2.087, 8.349, -2.952], [-6.262, 4.174, -2.952], [2.087, 4.174, -2.952], [-4.174, 8.349, -1.476], [0.0, 0.0, -1.476], [0.0, 4.174, -1.476], [0.0, 8.349, -1.476], [-4.174, 4.174, -1.476], [-4.174, 10.436, 0.0], [0.0, 2.087, 0.0], [0.0, 6.262, 0.0], [-4.174, 2.087, 0.0], [-4.174, 6.262, 0.0], [-2.087, 6.262, 1.476], [-2.087, 10.436, 1.476], [-6.262, 6.262, 1.476], [2.087, 6.262, 1.476], [-2.087, 2.087, 1.476], [-2.087, 8.349, 2.952], [-6.262, 4.174, 2.952], [2.087, 4.174, 2.952], [2.087, 8.349, 2.952], [-2.087, 4.174, 2.952], [0.0, 4.174, 4.428], [0.0, 8.349, 4.428], [-4.174, 4.174, 4.428], [-4.174, 8.349, 4.428], [0.0, 0.0, 4.428], [-0.022, 6.276, 5.883], [-4.123, 2.072, 5.887], [-4.224, 6.279, 5.943], [-4.191, 10.417, 5.896], [0.046, 2.09, 5.903], [-6.296, 6.362, 7.509], [2.048, 6.245, 7.372], [-2.03, 2.002, 7.368], [-2.104, 6.348, 7.37], [-2.05, 10.371, 7.308], [-2.046, 4.17, 8.709], [-6.358, 4.091, 8.757], [2.192, 8.282, 8.891], [-2.065, 8.392, 8.936], [2.002, 4.307, 9.012], [-4.19, 4.276, 9.991], [0.095, 8.232, 10.357], [-0.208, 4.151, 10.475], [-4.076, 12.029, 10.47], [-4.162, 8.875, 10.497], [-4.419, 6.442, 11.287], [0.332, 1.862, 11.597], [-3.956, 2.475, 11.958], [-3.927, 10.521, 12.797], [0.456, 8.505, 12.943], [-1.653, 10.207, 12.931], [-6.118, 6.351, 12.94], [-1.543, 4.319, 13.012], [-3.142, 6.082, 13.026], [2.806, 8.172, 13.077], [0.825, 4.106, 13.162], [-0.667, 6.46, 13.681], [-6.957, 4.209, 13.732], [-4.952, 8.49, 13.72], [-0.292, 1.884, 13.908], [-4.308, 4.076, 13.915], [-2.69, 2.262, 13.938], [-2.309, 8.198, 13.952], [1.8, 6.142, 13.984], [-4.298, 6.592, 15.204], [-2.223, 10.722, 15.266], [-0.452, 8.881, 15.334], [-4.643, 10.939, 15.357], [-2.499, 4.686, 15.364], [1.986, 8.636, 15.371], [-6.727, 6.765, 15.368], [-0.066, 4.43, 15.406], [-1.569, 6.731, 16.272], [-3.642, 2.581, 16.266], [-5.716, 8.844, 16.282], [-7.812, 4.656, 16.244], [-5.295, 4.428, 16.138], [-3.223, 8.571, 16.199], [0.939, 6.502, 16.238], [-1.106, 2.322, 16.273], [-1.775, 4.257, 17.703], [0.305, 8.439, 17.686], [-5.918, 6.341, 17.656], [-3.844, 10.525, 17.676], [-3.49, 6.118, 17.686], [-1.405, 10.291, 17.694], [0.703, 4.027, 17.732], [2.782, 8.198, 17.724], [-0.747, 6.391, 18.574], [-2.831, 2.214, 18.572], [-4.903, 8.478, 18.563], [-6.989, 4.298, 18.552], [-4.493, 4.043, 18.583], [-2.403, 8.215, 18.596], [-0.294, 1.946, 18.612], [1.776, 6.133, 18.612], [-0.087, 4.453, 20.029], [1.996, 8.633, 20.025], [-4.267, 6.54, 20.02], [-2.173, 10.713, 20.021], [-2.552, 4.685, 20.059], [-0.463, 8.858, 20.055], [-6.714, 6.767, 20.054], [-4.631, 10.946, 20.053], [-1.116, 2.327, 20.922], [0.968, 6.5, 20.92], [-5.286, 4.41, 20.906], [-3.2, 8.584, 20.912], [-1.548, 6.76, 20.951], [-3.629, 2.588, 20.942], [-5.719, 8.845, 20.95], [-7.805, 4.668, 20.947], [-1.76, 4.262, 22.377], [0.318, 8.436, 22.371], [-5.936, 6.344, 22.364], [-3.852, 10.514, 22.363], [-3.474, 6.108, 22.409], [-1.392, 10.287, 22.401], [0.691, 4.029, 22.41], [2.778, 8.202, 22.403], [-0.743, 6.384, 23.281], [-2.831, 2.219, 23.268], [-4.908, 8.47, 23.25], [-6.993, 4.301, 23.246], [-4.474, 4.042, 23.28], [-2.388, 8.206, 23.303], [-0.315, 1.959, 23.29], [1.761, 6.13, 23.294], [-0.092, 4.438, 24.738], [1.99, 8.635, 24.702], [-4.252, 6.533, 24.705], [-2.172, 10.738, 24.686]]}}, {"contact_face": "(100)", "contact_strains_percent": [-0.3, -0.3], "area_angstrom2": 87.1, "formula": "In40P38Rh57Si56", "electron_barrier_eV": 0.38, "hole_barrier_eV": 0.96, "interface_energy_J_per_m2": 1.23, "rough_electron_barriers_at_the_semiconductors_upper_and_lower_faces_from_the_field_in_its_middle_eV": [0.2, 0.55], "k_mesh": [4, 4, 1], "largest_force_eV_per_angstrom": 0.068, "relaxation_settled": true, "thickest_mixed_layer_angstrom": 0.1, "contact_atoms": 113, "contact_atoms_over_3.6_angstrom_from_the_semiconductors": 86, "structure_from_the_learned_potential": {"lattice_angstrom": [[4.174, 8.349, 0.0], [-8.349, 4.174, 0.0], [-0.159, 0.123, 40.511]], "species": ["Si", "Si", "Si", "Si", "Rh", "Si", "Si", "Si", "Rh", "Rh", "Si", "Rh", "Rh", "Rh", "Rh", "Si", "Rh", "Si", "Si", "Si", "Si", "Si", "Rh", "Si", "Si", "Rh", "Rh", "Rh", "P", "Rh", "P", "P", "In", "In", "In", "In", "In", "P", "P", "P", "P", "P", "In", "In", "In", "In", "In", "P", "P", "P", "P", "P", "In", "In", "In", "In", "In", "P", "P", "P", "P", "P", "In", "In", "In", "In", "In", "P", "P", "P", "P", "P", "In", "In", "In", "In", "In", "P", "P", "P", "P", "P", "In", "In", "In", "In", "In", "P", "P", "P", "P", "P", "In", "In", "In", "In", "In", "P", "P", "P", "P", "P", "In", "In", "In", "In", "In", "Rh", "Rh", "Rh", "Si", "Si", "Rh", "Si", "Si", "Si", "Si", "Rh", "Si", "Si", "Rh", "Rh", "Rh", "Si", "Rh", "Rh", "Si", "Rh", "Si", "Rh", "Si", "Rh", "Rh", "Rh", "Rh", "Si", "Si", "Si", "Si", "Rh", "Rh", "Rh", "Rh", "Si", "Si", "Si", "Si", "Si", "Si", "Si", "Si", "Rh", "Rh", "Rh", "Rh", "Rh", "Rh", "Rh", "Rh", "Si", "Si", "Si", "Si", "Si", "Si", "Si", "Si", "Rh", "Rh", "Rh", "Rh", "Rh", "Rh", "Rh", "Rh", "Si", "Si", "Si", "Si", "Si", "Si", "Si", "Si", "Rh", "Rh", "Rh", "Rh", "Rh", "Rh", "Rh", "Rh"], "cartesian_positions_angstrom": [[-0.991, 5.614, -16.195], [-5.137, 7.702, -16.197], [-3.021, 1.462, -16.162], [-7.22, 3.545, -16.169], [1.144, 4.535, -15.374], [1.402, 7.05, -15.35], [-2.764, 9.167, -15.309], [-4.862, 4.996, -15.306], [-0.973, 0.343, -15.278], [-5.084, 2.464, -15.266], [-0.68, 2.887, -15.236], [-3.056, 6.585, -15.237], [-0.501, 6.452, -13.963], [-6.775, 4.397, -13.92], [-4.72, 8.502, -13.93], [-0.254, 8.873, -13.848], [-2.587, 2.22, -13.788], [-4.442, 10.966, -13.731], [-6.534, 6.805, -13.708], [-2.426, 4.677, -13.698], [1.679, 5.35, -13.187], [-2.724, 7.583, -13.013], [-2.413, 10.046, -13.002], [-4.773, 3.451, -12.95], [-0.561, 0.969, -12.924], [1.831, 7.713, -12.887], [-0.216, 3.855, -12.937], [-4.417, 5.829, -12.762], [0.235, 10.162, -11.658], [-0.857, 8.057, -11.676], [0.034, 5.889, -11.578], [0.007, 2.264, -11.247], [-2.761, 6.16, -10.506], [-5.927, 6.111, -10.439], [-2.786, 10.409, -10.377], [2.486, 6.41, -10.375], [-2.105, 2.121, -9.874], [-2.099, 8.279, -9.046], [-6.153, 8.347, -9.01], [-6.258, 4.087, -8.871], [-2.154, 4.358, -8.769], [2.083, 8.279, -8.66], [-0.116, 8.294, -7.39], [-4.23, 4.148, -7.318], [-4.162, 8.335, -7.424], [0.066, 0.028, -7.309], [0.097, 4.235, -7.488], [-4.187, 2.037, -5.9], [-4.184, 6.272, -5.898], [-4.154, 10.415, -5.905], [0.013, 2.161, -5.927], [-0.002, 6.239, -5.899], [2.087, 6.262, -4.428], [-2.087, 2.087, -4.428], [-2.087, 6.262, -4.428], [-2.087, 10.436, -4.428], [-6.262, 6.262, -4.428], [2.087, 8.349, -2.952], [-2.087, 4.174, -2.952], [-2.087, 8.349, -2.952], [-6.262, 4.174, -2.952], [2.087, 4.174, -2.952], [-4.174, 8.349, -1.476], [0.0, 0.0, -1.476], [0.0, 4.174, -1.476], [0.0, 8.349, -1.476], [-4.174, 4.174, -1.476], [-4.174, 10.436, 0.0], [0.0, 2.087, 0.0], [0.0, 6.262, 0.0], [-4.174, 2.087, 0.0], [-4.174, 6.262, 0.0], [-2.087, 6.262, 1.476], [-2.087, 10.436, 1.476], [-6.262, 6.262, 1.476], [2.087, 6.262, 1.476], [-2.087, 2.087, 1.476], [-2.087, 8.349, 2.952], [-6.262, 4.174, 2.952], [2.087, 4.174, 2.952], [2.087, 8.349, 2.952], [-2.087, 4.174, 2.952], [0.0, 4.174, 4.428], [0.0, 8.349, 4.428], [-4.174, 4.174, 4.428], [-4.174, 8.349, 4.428], [0.0, 0.0, 4.428], [-0.017, 6.268, 5.909], [-4.125, 2.087, 5.911], [-4.214, 6.264, 5.915], [-4.183, 10.438, 5.907], [0.022, 2.074, 5.926], [-6.265, 6.271, 7.445], [2.073, 6.245, 7.378], [-2.046, 2.117, 7.414], [-2.126, 6.235, 7.363], [-2.067, 10.457, 7.322], [-2.121, 8.372, 8.795], [-2.04, 4.198, 8.904], [1.933, 4.201, 8.92], [2.094, 8.341, 8.908], [-6.148, 4.122, 8.913], [-4.216, 8.486, 10.233], [-0.045, 7.961, 10.29], [-8.315, 4.193, 10.314], [-4.065, 3.642, 10.415], [-0.103, 4.655, 10.592], [-0.676, 6.558, 12.51], [-2.955, 2.441, 12.529], [-7.062, 4.538, 12.59], [-6.646, 6.988, 12.645], [-4.627, 11.086, 12.691], [-4.848, 8.666, 12.697], [-2.523, 4.94, 12.705], [-0.477, 9.096, 12.734], [-2.784, 7.572, 13.253], [-0.789, 1.36, 13.29], [-0.433, 3.806, 13.36], [1.389, 5.517, 13.368], [-4.968, 3.434, 13.37], [-4.617, 5.889, 13.497], [1.643, 8.037, 13.521], [-2.536, 10.131, 13.566], [-1.099, 5.734, 14.9], [-0.912, 8.172, 14.911], [-7.156, 6.16, 14.925], [0.979, 9.94, 14.922], [-2.94, 4.038, 14.921], [-7.395, 3.702, 14.927], [-5.065, 10.305, 14.979], [-5.286, 7.82, 14.962], [0.946, 4.684, 15.818], [-3.192, 6.742, 15.856], [3.076, 8.851, 15.861], [-1.07, 10.915, 15.867], [-5.021, 5.091, 15.781], [-0.854, 3.014, 15.765], [1.233, 7.198, 15.791], [-2.934, 9.26, 15.808], [-4.889, 8.609, 17.274], [-0.686, 6.539, 17.262], [-6.943, 4.458, 17.25], [-2.767, 2.372, 17.265], [-6.731, 6.915, 17.279], [-2.547, 4.823, 17.287], [-4.634, 11.09, 17.296], [-0.46, 8.99, 17.285], [1.353, 5.473, 18.14], [-2.819, 7.558, 18.142], [-0.732, 1.307, 18.144], [-4.904, 3.393, 18.148], [-4.652, 5.906, 18.199], [-0.471, 3.825, 18.193], [-2.572, 10.082, 18.19], [1.609, 8.0, 18.199], [-5.067, 10.298, 19.603], [-0.898, 8.21, 19.599], [-7.161, 6.119, 19.6], [-2.976, 4.035, 19.605], [-5.295, 7.832, 19.636], [-1.12, 5.75, 19.63], [-3.204, 12.013, 19.63], [0.969, 9.928, 19.63], [-2.935, 9.268, 20.499], [1.238, 7.181, 20.496], [-5.023, 5.092, 20.497], [-0.85, 3.005, 20.499], [0.988, 4.66, 20.536], [-3.192, 6.746, 20.537], [3.071, 8.837, 20.54], [-1.103, 10.925, 20.528], [-4.86, 8.623, 21.942], [-0.691, 6.539, 21.934], [-6.941, 4.449, 21.938], [-2.791, 2.364, 21.946], [-6.734, 6.906, 21.986], [-2.558, 4.813, 21.987], [-4.629, 11.086, 21.981], [-0.468, 9.0, 21.978], [1.352, 5.481, 22.827], [-2.827, 7.56, 22.848], [-0.74, 1.307, 22.848], [-4.902, 3.392, 22.858], [-4.646, 5.908, 22.885], [-0.5, 3.817, 22.865], [-2.553, 10.097, 22.88], [1.605, 8.002, 22.876], [-5.05, 10.304, 24.271], [-0.928, 8.214, 24.272], [-7.19, 6.127, 24.268], [-2.968, 4.017, 24.318]]}, "structure_relaxed_in_r2scan": {"lattice_angstrom": [[4.174, 8.349, 0.0], [-8.349, 4.174, 0.0], [-0.149, 0.126, 40.496]], "species": ["Si", "Si", "Si", "Si", "Rh", "Si", "Si", "Si", "Rh", "Rh", "Si", "Rh", "Rh", "Rh", "Rh", "Si", "Rh", "Si", "Si", "Si", "Si", "Si", "Rh", "Si", "Si", "Rh", "Rh", "Rh", "P", "Rh", "P", "P", "In", "In", "In", "In", "In", "P", "P", "P", "P", "P", "In", "In", "In", "In", "In", "P", "P", "P", "P", "P", "In", "In", "In", "In", "In", "P", "P", "P", "P", "P", "In", "In", "In", "In", "In", "P", "P", "P", "P", "P", "In", "In", "In", "In", "In", "P", "P", "P", "P", "P", "In", "In", "In", "In", "In", "P", "P", "P", "P", "P", "In", "In", "In", "In", "In", "P", "P", "P", "P", "P", "In", "In", "In", "In", "In", "Rh", "Rh", "Rh", "Si", "Si", "Rh", "Si", "Si", "Si", "Si", "Rh", "Si", "Si", "Rh", "Rh", "Rh", "Si", "Rh", "Rh", "Si", "Rh", "Si", "Rh", "Si", "Rh", "Rh", "Rh", "Rh", "Si", "Si", "Si", "Si", "Rh", "Rh", "Rh", "Rh", "Si", "Si", "Si", "Si", "Si", "Si", "Si", "Si", "Rh", "Rh", "Rh", "Rh", "Rh", "Rh", "Rh", "Rh", "Si", "Si", "Si", "Si", "Si", "Si", "Si", "Si", "Rh", "Rh", "Rh", "Rh", "Rh", "Rh", "Rh", "Rh", "Si", "Si", "Si", "Si", "Si", "Si", "Si", "Si", "Rh", "Rh", "Rh", "Rh", "Rh", "Rh", "Rh", "Rh"], "cartesian_positions_angstrom": [[-1.006, 5.623, -16.162], [-5.173, 7.694, -16.182], [-3.036, 1.462, -16.147], [-7.239, 3.54, -16.153], [1.1, 4.564, -15.334], [1.383, 7.06, -15.343], [-2.769, 9.169, -15.305], [-4.863, 4.984, -15.288], [-0.989, 0.334, -15.264], [-5.105, 2.476, -15.262], [-0.686, 2.869, -15.218], [-3.055, 6.588, -15.226], [-0.515, 6.499, -13.899], [-6.773, 4.387, -13.916], [-4.71, 8.473, -13.94], [-0.297, 8.904, -13.814], [-2.575, 2.179, -13.774], [-4.451, 10.94, -13.73], [-6.555, 6.785, -13.69], [-2.447, 4.638, -13.685], [1.706, 5.321, -13.172], [-2.734, 7.581, -12.99], [-2.397, 10.032, -13.009], [-4.794, 3.428, -12.9], [-0.552, 0.895, -12.91], [1.793, 7.659, -12.849], [-0.216, 3.892, -12.908], [-4.416, 5.808, -12.775], [0.271, 10.149, -11.646], [-0.941, 8.018, -11.558], [0.079, 5.955, -11.569], [-0.026, 2.235, -11.255], [-2.814, 6.108, -10.514], [-5.944, 6.135, -10.465], [-2.879, 10.464, -10.39], [2.561, 6.45, -10.314], [-2.096, 2.12, -9.829], [-2.055, 8.294, -9.131], [-6.182, 8.355, -9.016], [-6.246, 4.108, -8.884], [-2.145, 4.362, -8.754], [2.079, 8.298, -8.613], [-0.132, 8.306, -7.396], [-4.24, 4.154, -7.319], [-4.158, 8.327, -7.473], [0.089, 0.032, -7.309], [0.105, 4.237, -7.469], [-4.19, 2.047, -5.896], [-4.178, 6.284, -5.905], [-4.147, 10.4, -5.917], [0.01, 2.159, -5.914], [-0.006, 6.25, -5.893], [2.087, 6.262, -4.428], [-2.087, 2.087, -4.428], [-2.087, 6.262, -4.428], [-2.087, 10.436, -4.428], [-6.262, 6.262, -4.428], [2.087, 8.349, -2.952], [-2.087, 4.174, -2.952], [-2.087, 8.349, -2.952], [-6.262, 4.174, -2.952], [2.087, 4.174, -2.952], [-4.174, 8.349, -1.476], [0.0, 0.0, -1.476], [0.0, 4.174, -1.476], [0.0, 8.349, -1.476], [-4.174, 4.174, -1.476], [-4.174, 10.436, 0.0], [0.0, 2.087, 0.0], [0.0, 6.262, 0.0], [-4.174, 2.087, 0.0], [-4.174, 6.262, 0.0], [-2.087, 6.262, 1.476], [-2.087, 10.436, 1.476], [-6.262, 6.262, 1.476], [2.087, 6.262, 1.476], [-2.087, 2.087, 1.476], [-2.087, 8.349, 2.952], [-6.262, 4.174, 2.952], [2.087, 4.174, 2.952], [2.087, 8.349, 2.952], [-2.087, 4.174, 2.952], [0.0, 4.174, 4.428], [0.0, 8.349, 4.428], [-4.174, 4.174, 4.428], [-4.174, 8.349, 4.428], [0.0, 0.0, 4.428], [-0.003, 6.271, 5.906], [-4.127, 2.085, 5.905], [-4.196, 6.269, 5.909], [-4.18, 10.434, 5.903], [0.026, 2.07, 5.914], [-6.255, 6.28, 7.427], [2.086, 6.225, 7.383], [-2.041, 2.105, 7.402], [-2.11, 6.252, 7.367], [-2.064, 10.433, 7.322], [-2.084, 8.369, 8.83], [-2.019, 4.192, 8.873], [1.927, 4.184, 8.926], [2.13, 8.334, 8.89], [-6.124, 4.126, 8.864], [-4.22, 8.509, 10.24], [0.018, 7.888, 10.288], [-8.252, 4.261, 10.281], [-4.05, 3.623, 10.354], [-0.122, 4.628, 10.617], [-0.705, 6.569, 12.518], [-2.999, 2.474, 12.515], [-7.106, 4.532, 12.607], [-6.664, 6.985, 12.638], [-4.634, 11.103, 12.698], [-4.891, 8.7, 12.701], [-2.551, 4.968, 12.678], [-0.49, 9.097, 12.755], [-2.822, 7.57, 13.302], [-0.83, 1.382, 13.341], [-0.456, 3.829, 13.352], [1.362, 5.525, 13.386], [-5.013, 3.456, 13.418], [-4.658, 5.91, 13.508], [1.624, 8.039, 13.513], [-2.556, 10.108, 13.562], [-1.11, 5.737, 14.907], [-0.898, 8.175, 14.936], [-7.176, 6.155, 14.91], [0.97, 9.937, 14.939], [-2.944, 4.035, 14.894], [-7.402, 3.686, 14.95], [-5.061, 10.309, 14.987], [-5.304, 7.827, 14.962], [0.952, 4.674, 15.813], [-3.19, 6.732, 15.839], [3.066, 8.87, 15.847], [-1.084, 10.945, 15.847], [-5.034, 5.092, 15.786], [-0.86, 3.019, 15.779], [1.234, 7.194, 15.793], [-2.935, 9.256, 15.812], [-4.889, 8.604, 17.27], [-0.7, 6.527, 17.263], [-6.964, 4.456, 17.267], [-2.788, 2.367, 17.275], [-6.733, 6.907, 17.292], [-2.549, 4.815, 17.293], [-4.641, 11.092, 17.305], [-0.467, 8.994, 17.293], [1.346, 5.475, 18.145], [-2.828, 7.558, 18.145], [-0.74, 1.308, 18.149], [-4.913, 3.392, 18.15], [-4.653, 5.898, 18.183], [-0.473, 3.817, 18.184], [-2.566, 10.076, 18.177], [1.606, 7.996, 18.185], [-5.064, 10.296, 19.605], [-0.894, 8.208, 19.606], [-7.152, 6.122, 19.613], [-2.975, 4.036, 19.61], [-5.299, 7.836, 19.642], [-1.124, 5.752, 19.639], [-3.209, 12.015, 19.637], [0.964, 9.928, 19.639], [-2.939, 9.267, 20.493], [1.234, 7.183, 20.492], [-5.026, 5.095, 20.498], [-0.851, 3.008, 20.503], [0.976, 4.667, 20.532], [-3.202, 6.75, 20.532], [3.066, 8.843, 20.533], [-1.114, 10.932, 20.526], [-4.87, 8.62, 21.958], [-0.709, 6.538, 21.953], [-6.954, 4.446, 21.959], [-2.794, 2.365, 21.956], [-6.733, 6.905, 21.989], [-2.556, 4.812, 21.993], [-4.634, 11.079, 21.982], [-0.464, 8.998, 21.978], [1.345, 5.482, 22.823], [-2.827, 7.557, 22.851], [-0.744, 1.306, 22.848], [-4.91, 3.384, 22.853], [-4.642, 5.894, 22.888], [-0.499, 3.816, 22.876], [-2.562, 10.077, 22.87], [1.607, 7.992, 22.854], [-5.06, 10.306, 24.286], [-0.905, 8.232, 24.281], [-7.184, 6.144, 24.281], [-2.975, 4.019, 24.336]]}}], "notes_on_the_results": {"notes": ["the search could add or remove atoms at the chemical potentials given, as if from a reservoir, and the interface energy includes what that gained; had the two crystals been their only source, with pure elements left over, the same cells would give 1.36 J/m², or less if those elements reacted in turn"]}, "run_times": ["structure search with the learned potential PET-MAD, 2 runs (191 to 202 atoms): 1,502 to 1,560 s each on 16 vCPUs (AMD EPYC).", "r²SCAN relaxation in our DFT code, 2 runs (191 to 202 atoms): 286 to 374 s each on 16 vCPUs (AMD EPYC, Intel Xeon).", "r²SCAN single point in our DFT code (202 atoms): 570 s on 60 vCPUs (AMD EPYC).", "r²SCAN single point in our DFT code (191 atoms): 191 s on 60 vCPUs (Intel Xeon)."]}